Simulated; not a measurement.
{"material": "amorphous Hf₀.₈Y₀.₂O₁.₁₆N₀.₅ on monolayer WSe₂", "family": "amorphous insulators on monolayer channels", "design": {"channel": "WSe2", "host": "Hf", "guest": "Y", "share": 0.2, "nitrogen": 0.3}, "what": "band alignment of amorphous Hf₀.₈Y₀.₂O₁.₁₆N₀.₅ and monolayer WSe₂, as the mean of 16 stacks", "method": "A stack is periodic, with one perfect trigonal prismatic sheet of 12 formula units between the two faces of a film of the insulator. The film was melted and quenched alone by the learned potential PET-MAD, with every mass set to 25 u, and four hydrogens on each face, which extra anions balance (two H₂O in an oxide). Restraints kept it within 21 Å, the anions apart, and each hydrogen on an anion near its face. That potential, with D3's dispersion, laid the sheet on the film and set the stack's height. Then r²SCAN+rVV10 relaxed its atoms for up to about eight steps at Γ, and r²SCAN at one other k-point lined up the sheet and the film's middle by the potentials at their atoms. The insulator's edges are medians over 6 cells of the glass alone, which PET-MAD quenched and r²SCAN relaxed. They are from PBE0 with 1/ε∞ of exact exchange, in one snapshot of PET-MAD's zero-point and 300 K vibrations. The sheet is cut from the 2H crystal, as r²SCAN+rVV10 relaxes that. Its edges are the free sheet's in HSE06, each moved as spin–orbit coupling moves r²SCAN's. The code is our DFT code, but for the crystal, the spin–orbit shifts and the glass's ε∞, which are VASP's. The optical permittivity is from r²SCAN in VASP.", "check_against_measurements": {"summary": "This method failed its check, against 20 barriers for holes by photoemission on MoS₂ and WS₂ of one or more layers. A change of insulator was 1.31 eV off (root mean square), where 0.5 was allowed and predicting no change gives 1.28. The values were 1.0 eV off, and the worst, one each of TiO₂ and ZnO, 2.5 eV. Three changes of channel on silica were 0.95 eV off, against 0.57. Six conduction edges by internal photoemission were from 0.4 eV too low to 1.4 eV too high. These figures are from before hydrogen was tethered to the anions in the melt. The channel's gap, which the barrier for electrons subtracts, is unchecked, as are the density, the permittivity and the bonds.", "properties": {}}, "caveats": ["The barriers rest on the dipoles of the film's faces, which the potential and the assumed amount of hydrogen set, and the standard errors leave that out. The potential feels no long-range field, and nothing keeps a film unpolarised. So a stack's barriers are for the film's middle, between faces whose own can differ by 2 eV. An insulator that is grown on a sheet may meet it quite differently, and its screening of the sheet's gap isn't included.", "A stack has a gap if r²SCAN gives it over 0.3 eV at its one k-point. The others are averaged in, and the mean is unsound if they are the majority.", "By our own rule, a cell is partly crystallised if its cations' strongest Bragg peak is over half a perfect crystal's. Glassy ones have 0.15 to 0.4 of it, and some lie between.", "The hybrid's gaps of these glasses can miss those of real films by about 2 eV either way. Silica's is 9.9 eV against a measured 8.9 (Afanas'ev and Stesmans, 2000).", "The quick quench leaves defects in some films, such as molecules of water, or silicon with under four anions."], "percent_of_stacks_with_a_gap": 100.0, "channel_gap_ev": 1.763, "values": {"electron_barrier_ev": 1.687, "hole_barrier_ev": 0.821, "insulator_gap_ev": 4.271, "density_g_cm3": 8.678, "optical_permittivity": 4.968}, "standard_errors_of_sampling": {"electron_barrier_ev": 0.101, "hole_barrier_ev": 0.109, "insulator_gap_ev": 0.117, "density_g_cm3": 0.056, "optical_permittivity": 0.044}, "standard_deviation_between_stacks_ev": 0.312, "with_the_glass_edges_from": {"r2scan": {"electron_barrier_ev": 1.362, "hole_barrier_ev": 0.259}, "hse06": {"electron_barrier_ev": 1.68, "hole_barrier_ev": 0.768}, "dielectric_dependent_pbe0_at_rest": {"electron_barrier_ev": 1.891, "hole_barrier_ev": 0.921}}, "partly_crystallised_but_counted_with_the_rest": {"stacks": "2 of 16", "cells_of_the_glass": "0 of 6"}, "estimate_for_four_sheets": {"how": "No such stack was calculated. Four free sheets' edges are placed by the potentials at their outermost sheet's atoms, in the monolayer's line-up. They are from a 6×6 k-mesh, which can widen the gap by about 0.1 eV.", "electron_barrier_ev": 1.803, "hole_barrier_ev": 0.878, "channel_gap_ev": 1.59}, "definitions": "The barrier for holes is the channel's valence edge less the insulator's, and that for electrons is the insulator's conduction edge less the channel's. By our own rule, the glass's valence edge passes over one filled level for every 20 anions, which in oxides usually puts it 0.2 to 0.7 eV under the highest, and with nitrogen can put it further. Its conduction edge passes over up to as many empty levels that are spread over fewer than ten atoms.", "run_times": ["r²SCAN and HSE06 on the channel in our DFT code, 2 runs (3 to 12 atoms): 24 to 45 s each on 16 vCPUs (AMD EPYC, Intel Xeon).", "melt, quench and vibrations of the glass with PET-MAD, 6 runs (106 atoms): 1,800 to 2,693 s each on 4 vCPUs (AMD EPYC).", "r²SCAN relaxation of the glass in our DFT code, 6 runs (106 atoms): 135 to 585 s each on 16 vCPUs (AMD EPYC).", "levels of the glass in our DFT code, once with HSE06 and twice with dielectric-dependent PBE0, 6 runs (106 atoms): 565 to 1,145 s each on 16 vCPUs (AMD EPYC).", "melt and quench of the film with PET-MAD, 16 runs (131 atoms): 1,920 to 2,799 s each on 4 vCPUs (AMD EPYC).", "relaxation of the sheet on the film with PET-MAD and D3, 16 runs (167 atoms): 515 to 703 s each on 4 vCPUs (AMD EPYC).", "r²SCAN+rVV10 relaxation of the stack in our DFT code, 16 runs (167 atoms): 125 to 230 s each on 16 vCPUs (AMD EPYC)."]}